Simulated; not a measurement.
{"material": "amorphous Ga₀.₈Hf₀.₂O₁.₆ on GaN", "family": "amorphous insulators on GaN and silicon carbide", "design": {"channel": "GaN", "host": "Ga", "guest": "Hf", "share": 0.2, "nitrogen": 0}, "what": "one periodic stack of amorphous Ga₀.₈Hf₀.₂O₁.₆ and GaN(0001), with two interfaces", "formula": "Ga156Hf9H18N120O81", "method": "Quenched from the melt with the learned potential PET-MAD, and partly relaxed in r²SCAN with the channel's inner planes held. The barriers use this stack's line-up, HSE06 edges for the channel, and dielectric-dependent PBE0 edges for the vibrating glass. The channel is two mirrored halves, whose backs are capped with hydrogen and face each other across a gap.", "check_against_measurements": {"summary": "Barriers for holes were compared with 18 photoemission values from three groups, mostly of simple oxides on GaN. A change of insulator within one group's values was 0.63 eV off, against 1.03 eV for predicting no change, but among the metal oxides alone it was hardly better than predicting no change. Barriers for electrons failed the same check (1.6 eV off, no better than no change), and oxynitrides, the interface's own dipole and the other properties are unchecked.", "properties": {"barrier for holes": {"bar": "missed, with an error in a change of 0.63 eV, where 0.5 was allowed and predicting no change gives 1.03", "least_change_taken_as_resolved": "0.65 eV"}}, "failed": {"barrier for electrons": "an error in a change of 1.63 eV, against a bar of 0.50 and 1.60 for predicting no change"}}, "known_limit": "Against 12 measured cases on GaN and SiC, ten of this method's conduction edges were within about 0.8 eV, as often high as low. MgO's was about 3 eV too low, and that of an oxide of Al and Ti 1.5 eV too high. So a change in the barrier for electrons between insulators was no better than predicting none.", "caveats": ["By our own rule, a cell is partly crystallised if its cations' strongest Bragg peak is over half a perfect crystal's. Glassy ones have 0.15 to 0.4 of it, and some lie between.", "The hybrid's gaps of these glasses can miss those of real films by about 2 eV either way. Silica's is 9.9 eV against a measured 8.9 (Afanas'ev and Stesmans, 2000), and MgO's barriers on GaN are 2.3 eV for holes and 0.1 for electrons, against a measured 1.2 and 2.8 (Supardan and colleagues, 2019)."], "against_photoemission": "This very pair wasn't compared. In the check's Ga₂O₃ on GaN, the insulator's conduction edge over the channel's valence edge is 0.38 eV below one group's measured value, and the barrier for holes is within 0.1 eV of one group's measured value. This design may miss by another amount.", "quench_ps": 13.8, "partly_crystallised": false, "strongest_bragg_peak_of_the_cations": 0.231, "barriers_ev": {"electrons": 0.687, "holes": 1.236}, "r2scan_gap_at_one_k_point_ev": 2.309, "largest_force_left_ev_angstrom": 0.09, "structure_from_learned_potential": {"lattice_angstrom": [[9.567, 5.524, 0.0], [-9.567, 5.524, 0.0], [0.0, 0.0, 46.103]], "sites_fractional": [["Ga", 0.9998, 0.5025, 0.6095], ["Ga", 0.1601, 0.8348, 0.6111], ["Ga", 0.001, 0.0089, 0.6106], ["Ga", 0.1668, 0.3419, 0.6089], ["Ga", 0.3363, 0.675, 0.6094], ["Ga", 0.3297, 0.1655, 0.6078], ["Ga", 0.4988, 0.4983, 0.6059], ["Ga", 0.6642, 0.8342, 0.6069], ["Ga", 0.4993, 0.001, 0.6092], ["Ga", 0.6649, 0.3304, 0.608], ["Ga", 0.8313, 0.6693, 0.6083], ["Ga", 0.8328, 0.1707, 0.607], ["N", 0.1662, 0.6713, 0.5957], ["N", 0.3296, 0.9973, 0.5958], ["N", 0.1672, 0.1738, 0.5948], ["N", 0.3341, 0.5061, 0.5951], ["N", 0.4993, 0.8366, 0.5939], ["N", 0.4981, 0.3302, 0.5938], ["N", 0.6659, 0.6672, 0.5937], ["N", 0.833, 0.0023, 0.5951], ["N", 0.6647, 0.1656, 0.5939], ["N", 0.8318, 0.501, 0.5956], ["N", 0.9969, 0.8391, 0.5954], ["N", 0.9992, 0.338, 0.594], ["Ga", 0.1667, 0.6677, 0.5531], ["Ga", 0.3326, 0.9989, 0.553], ["Ga", 0.1665, 0.1676, 0.5526], ["Ga", 0.3329, 0.5009, 0.5524], ["Ga", 0.4995, 0.8336, 0.5521], ["Ga", 0.4997, 0.3323, 0.5518], ["Ga", 0.6671, 0.6669, 0.5518], ["Ga", 0.8341, 0.0003, 0.5525], ["Ga", 0.6661, 0.1661, 0.552], ["Ga", 0.8335, 0.5, 0.5527], ["Ga", 0.0001, 0.8346, 0.5529], ["Ga", 0.0002, 0.3345, 0.5521], ["N", 0.0, 0.5, 0.5384], ["N", 0.1667, 0.8333, 0.5384], ["N", 0.0, 0.0, 0.5384], ["N", 0.1667, 0.3333, 0.5384], ["N", 0.3333, 0.6667, 0.5384], ["N", 0.3333, 0.1667, 0.5384], ["N", 0.5, 0.5, 0.5384], ["N", 0.6667, 0.8333, 0.5384], ["N", 0.5, 0.0, 0.5384], ["N", 0.6667, 0.3333, 0.5384], ["N", 0.8333, 0.6667, 0.5384], ["N", 0.8333, 0.1667, 0.5384], ["Ga", 0.0, 0.5, 0.4959], ["Ga", 0.1667, 0.8333, 0.4959], ["Ga", 0.0, 0.0, 0.4959], ["Ga", 0.1667, 0.3333, 0.4959], ["Ga", 0.3333, 0.6667, 0.4959], ["Ga", 0.3333, 0.1667, 0.4959], ["Ga", 0.5, 0.5, 0.4959], ["Ga", 0.6667, 0.8333, 0.4959], ["Ga", 0.5, 0.0, 0.4959], ["Ga", 0.6667, 0.3333, 0.4959], ["Ga", 0.8333, 0.6667, 0.4959], ["Ga", 0.8333, 0.1667, 0.4959], ["N", 0.1667, 0.6667, 0.482], ["N", 0.3333, 1.0, 0.482], ["N", 0.1667, 0.1667, 0.482], ["N", 0.3333, 0.5, 0.482], ["N", 0.5, 0.8333, 0.482], ["N", 0.5, 0.3333, 0.482], ["N", 0.6667, 0.6667, 0.482], ["N", 0.8333, 1.0, 0.482], ["N", 0.6667, 0.1667, 0.482], ["N", 0.8333, 0.5, 0.482], ["N", 0.0, 0.8333, 0.482], ["N", 1.0, 0.3333, 0.482], ["Ga", 0.1667, 0.6667, 0.4396], ["Ga", 0.3333, 1.0, 0.4396], ["Ga", 0.1667, 0.1667, 0.4396], ["Ga", 0.3333, 0.5, 0.4396], ["Ga", 0.5, 0.8333, 0.4396], ["Ga", 0.5, 0.3333, 0.4396], ["Ga", 0.6667, 0.6667, 0.4396], ["Ga", 0.8333, 1.0, 0.4396], ["Ga", 0.6667, 0.1667, 0.4396], ["Ga", 0.8333, 0.5, 0.4396], ["Ga", 0.0, 0.8333, 0.4396], ["Ga", 1.0, 0.3333, 0.4396], ["N", 0.0, 0.5, 0.4257], ["N", 0.1667, 0.8333, 0.4257], ["N", 0.0, 0.0, 0.4257], ["N", 0.1667, 0.3333, 0.4257], ["N", 0.3333, 0.6667, 0.4257], ["N", 0.3333, 0.1667, 0.4257], ["N", 0.5, 0.5, 0.4257], ["N", 0.6667, 0.8333, 0.4257], ["N", 0.5, 0.0, 0.4257], ["N", 0.6667, 0.3333, 0.4257], ["N", 0.8333, 0.6667, 0.4257], ["N", 0.8333, 0.1667, 0.4257], ["Ga", 0.0, 0.5, 0.3832], ["Ga", 0.1667, 0.8333, 0.3832], ["Ga", 0.0, 0.0, 0.3832], ["Ga", 0.1667, 0.3333, 0.3832], ["Ga", 0.3333, 0.6667, 0.3832], ["Ga", 0.3333, 0.1667, 0.3832], ["Ga", 0.5, 0.5, 0.3832], ["Ga", 0.6667, 0.8333, 0.3832], ["Ga", 0.5, 0.0, 0.3832], ["Ga", 0.6667, 0.3333, 0.3832], ["Ga", 0.8333, 0.6667, 0.3832], ["Ga", 0.8333, 0.1667, 0.3832], ["N", 0.1667, 0.6667, 0.3694], ["N", 0.3333, 1.0, 0.3694], ["N", 0.1667, 0.1667, 0.3694], ["N", 0.3333, 0.5, 0.3694], ["N", 0.5, 0.8333, 0.3694], ["N", 0.5, 0.3333, 0.3694], ["N", 0.6667, 0.6667, 0.3694], ["N", 0.8333, 1.0, 0.3694], ["N", 0.6667, 0.1667, 0.3694], ["N", 0.8333, 0.5, 0.3694], ["N", 0.0, 0.8333, 0.3694], ["N", 1.0, 0.3333, 0.3694], ["H", 0.3333, 1.0, 0.3472], ["H", 0.1667, 0.1667, 0.3472], ["H", 0.3333, 0.5, 0.3472], ["H", 0.5, 0.8333, 0.3472], ["H", 0.6667, 0.6667, 0.3472], ["H", 0.6667, 0.1667, 0.3472], ["H", 0.8333, 0.5, 0.3472], ["H", 0.0, 0.8333, 0.3472], ["H", 1.0, 0.3333, 0.3472], ["Ga", 0.0067, 0.4986, 0.9991], ["Ga", 0.1668, 0.8307, 0.0013], ["Ga", 0.0029, 0.9962, 0.0013], ["Ga", 0.1696, 0.3286, 0.9997], ["Ga", 0.3375, 0.66, 0.0007], ["Ga", 0.3331, 0.1628, 0.0008], ["Ga", 0.5034, 0.4973, 1.0], ["Ga", 0.6692, 0.8325, 0.9995], ["Ga", 0.4992, 0.9948, 0.0002], ["Ga", 0.6663, 0.328, 0.9999], ["Ga", 0.8358, 0.6645, 0.0016], ["Ga", 0.8357, 0.1616, 0.9986], ["N", 0.1714, 0.6641, 0.0139], ["N", 0.3344, 0.9968, 0.0144], ["N", 0.1679, 0.1638, 0.0145], ["N", 0.3351, 0.4933, 0.0142], ["N", 0.5014, 0.8305, 0.0141], ["N", 0.5013, 0.3302, 0.0142], ["N", 0.6676, 0.6655, 0.0138], ["N", 0.8357, 0.9973, 0.0139], ["N", 0.6685, 0.1624, 0.0129], ["N", 0.8362, 0.4947, 0.013], ["N", 0.0001, 0.8296, 0.0154], ["N", 0.0022, 0.3298, 0.013], ["Ga", 0.1673, 0.6662, 0.0562], ["Ga", 0.3336, 0.9996, 0.0565], ["Ga", 0.1669, 0.1666, 0.0565], ["Ga", 0.3335, 0.4988, 0.0564], ["Ga", 0.5003, 0.8331, 0.0562], ["Ga", 0.5001, 0.3331, 0.0563], ["Ga", 0.6665, 0.6668, 0.0562], ["Ga", 0.8335, 0.9998, 0.0561], ["Ga", 0.6673, 0.1661, 0.0558], ["Ga", 0.834, 0.499, 0.0559], ["Ga", 0.0001, 0.8331, 0.057], ["Ga", 0.0002, 0.3327, 0.0557], ["N", 0.0, 0.5, 0.0702], ["N", 0.1667, 0.8333, 0.0702], ["N", 0.0, 0.0, 0.0702], ["N", 0.1667, 0.3333, 0.0702], ["N", 0.3333, 0.6667, 0.0702], ["N", 0.3333, 0.1667, 0.0702], ["N", 0.5, 0.5, 0.0702], ["N", 0.6667, 0.8333, 0.0702], ["N", 0.5, 0.0, 0.0702], ["N", 0.6667, 0.3333, 0.0702], ["N", 0.8333, 0.6667, 0.0702], ["N", 0.8333, 0.1667, 0.0702], ["Ga", 0.0, 0.5, 0.1127], ["Ga", 0.1667, 0.8333, 0.1127], ["Ga", 0.0, 0.0, 0.1127], ["Ga", 0.1667, 0.3333, 0.1127], ["Ga", 0.3333, 0.6667, 0.1127], ["Ga", 0.3333, 0.1667, 0.1127], ["Ga", 0.5, 0.5, 0.1127], ["Ga", 0.6667, 0.8333, 0.1127], ["Ga", 0.5, 0.0, 0.1127], ["Ga", 0.6667, 0.3333, 0.1127], ["Ga", 0.8333, 0.6667, 0.1127], ["Ga", 0.8333, 0.1667, 0.1127], ["N", 0.1667, 0.6667, 0.1266], ["N", 0.3333, 1.0, 0.1266], ["N", 0.1667, 0.1667, 0.1266], ["N", 0.3333, 0.5, 0.1266], ["N", 0.5, 0.8333, 0.1266], ["N", 0.5, 0.3333, 0.1266], ["N", 0.6667, 0.6667, 0.1266], ["N", 0.8333, 1.0, 0.1266], ["N", 0.6667, 0.1667, 0.1266], ["N", 0.8333, 0.5, 0.1266], ["N", 0.0, 0.8333, 0.1266], ["N", 1.0, 0.3333, 0.1266], ["Ga", 0.1667, 0.6667, 0.169], ["Ga", 0.3333, 1.0, 0.169], ["Ga", 0.1667, 0.1667, 0.169], ["Ga", 0.3333, 0.5, 0.169], ["Ga", 0.5, 0.8333, 0.169], ["Ga", 0.5, 0.3333, 0.169], ["Ga", 0.6667, 0.6667, 0.169], ["Ga", 0.8333, 1.0, 0.169], ["Ga", 0.6667, 0.1667, 0.169], ["Ga", 0.8333, 0.5, 0.169], ["Ga", 0.0, 0.8333, 0.169], ["Ga", 1.0, 0.3333, 0.169], ["N", 0.0, 0.5, 0.1829], ["N", 0.1667, 0.8333, 0.1829], ["N", 0.0, 0.0, 0.1829], ["N", 0.1667, 0.3333, 0.1829], ["N", 0.3333, 0.6667, 0.1829], ["N", 0.3333, 0.1667, 0.1829], ["N", 0.5, 0.5, 0.1829], ["N", 0.6667, 0.8333, 0.1829], ["N", 0.5, 0.0, 0.1829], ["N", 0.6667, 0.3333, 0.1829], ["N", 0.8333, 0.6667, 0.1829], ["N", 0.8333, 0.1667, 0.1829], ["Ga", 0.0, 0.5, 0.2253], ["Ga", 0.1667, 0.8333, 0.2253], ["Ga", 0.0, 0.0, 0.2253], ["Ga", 0.1667, 0.3333, 0.2253], ["Ga", 0.3333, 0.6667, 0.2253], ["Ga", 0.3333, 0.1667, 0.2253], ["Ga", 0.5, 0.5, 0.2253], ["Ga", 0.6667, 0.8333, 0.2253], ["Ga", 0.5, 0.0, 0.2253], ["Ga", 0.6667, 0.3333, 0.2253], ["Ga", 0.8333, 0.6667, 0.2253], ["Ga", 0.8333, 0.1667, 0.2253], ["N", 0.1667, 0.6667, 0.2392], ["N", 0.3333, 1.0, 0.2392], ["N", 0.1667, 0.1667, 0.2392], ["N", 0.3333, 0.5, 0.2392], ["N", 0.5, 0.8333, 0.2392], ["N", 0.5, 0.3333, 0.2392], ["N", 0.6667, 0.6667, 0.2392], ["N", 0.8333, 1.0, 0.2392], ["N", 0.6667, 0.1667, 0.2392], ["N", 0.8333, 0.5, 0.2392], ["N", 0.0, 0.8333, 0.2392], ["N", 1.0, 0.3333, 0.2392], ["H", 0.3333, 1.0, 0.2613], ["H", 0.1667, 0.1667, 0.2613], ["H", 0.3333, 0.5, 0.2613], ["H", 0.5, 0.8333, 0.2613], ["H", 0.6667, 0.6667, 0.2613], ["H", 0.6667, 0.1667, 0.2613], ["H", 0.8333, 0.5, 0.2613], ["H", 0.0, 0.8333, 0.2613], ["H", 1.0, 0.3333, 0.2613], ["O", 0.9647, 0.7558, 0.7546], ["Hf", 0.5098, 0.5011, 0.8357], ["O", 0.9842, 0.2308, 0.7042], ["O", 0.1912, 0.4678, 0.9105], ["O", 0.1865, 0.7123, 0.7495], ["Ga", 0.1371, 0.67, 0.9391], ["O", 0.8629, 0.8631, 0.9166], ["Ga", 0.8183, 0.9932, 0.9354], ["O", 0.5573, 0.6454, 0.6944], ["O", 0.8178, 0.9916, 0.8632], ["Ga", 0.1745, 0.6444, 0.787], ["O", 0.6661, 0.6339, 0.8568], ["O", 0.0444, 0.4991, 0.9591], ["O", 0.6376, 0.7985, 0.6461], ["Ga", 0.0035, 0.2043, 0.6643], ["Ga", 0.7012, 0.4245, 0.7126], ["Ga", 0.7082, 0.0792, 0.7828], ["O", 0.0173, 0.9897, 0.9614], ["O", 0.0163, 0.0566, 0.7534], ["Ga", 0.3074, 0.6339, 0.8819], ["O", 0.4573, 0.6555, 0.9073], ["O", 0.4077, 0.3834, 0.7977], ["Hf", 0.625, 0.268, 0.8348], ["Hf", 0.0089, 0.3232, 0.9313], ["O", 0.9571, 0.781, 0.8682], ["O", 0.8621, 0.5899, 0.7032], ["Ga", 0.6431, 0.9405, 0.7266], ["Hf", 0.3967, 0.4711, 0.7117], ["Ga", 0.6285, 0.9604, 0.8717], ["O", 0.5179, 0.4818, 0.6454], ["Ga", 0.181, 0.5506, 0.6683], ["O", 0.1855, 0.3193, 0.9588], ["Hf", 0.9767, 0.9711, 0.8811], ["O", 0.2554, 0.5112, 0.6991], ["Ga", 0.2611, 0.3984, 0.7829], ["O", 0.1368, 0.6226, 0.8673], ["O", 0.1216, 0.6721, 0.6961], ["O", 0.8434, 0.1934, 0.6472], ["O", 0.3294, 0.4854, 0.8542], ["O", 0.8198, 0.6645, 0.6493], ["O", 0.7567, 0.1191, 0.7448], ["O", 0.335, 0.1626, 0.6483], ["O", 0.284, 0.971, 0.7048], ["O", 0.1459, 0.3707, 0.6481], ["O", 0.3416, 0.6963, 0.6499], ["O", 0.6157, 0.6476, 0.7993], ["Ga", 0.9654, 0.4487, 0.8695], ["Ga", 0.4841, 0.1518, 0.9439], ["Ga", 0.353, 0.9108, 0.8354], ["O", 0.2128, 0.805, 0.8081], ["Hf", 0.3596, 0.4752, 0.9312], ["O", 0.454, 0.8258, 0.71], ["Ga", 0.6811, 0.4999, 0.9438], ["O", 0.0284, 0.0623, 0.6495], ["Ga", 0.1089, 0.1958, 0.726], ["O", 0.6659, 0.8602, 0.96], ["O", 0.018, 0.6983, 0.9148], ["O", 0.4466, 0.8315, 0.8584], ["O", 0.9966, 0.9199, 0.7008], ["O", 0.9243, 0.4358, 0.7461], ["O", 0.8309, 0.6573, 0.9615], ["O", 0.732, 0.2801, 0.7], ["Ga", 0.5719, 0.4815, 0.7762], ["Ga", 0.7908, 0.6001, 0.8751], ["O", 0.2583, 0.5501, 0.7961], ["O", 0.5258, 0.3779, 0.6992], ["Ga", 0.9808, 0.6693, 0.6688], ["O", 0.0119, 0.9203, 0.8095], ["O", 0.5242, 0.9959, 0.6489], ["O", 0.6521, 0.96, 0.911], ["O", 0.2387, 0.35, 0.7453], ["Ga", 0.9772, 0.8145, 0.9404], ["O", 0.1183, 0.8428, 0.6505], ["Ga", 0.1686, 0.1422, 0.9385], ["O", 0.5684, 0.8972, 0.7707], ["Ga", 0.5194, 0.8399, 0.6699], ["O", 0.2292, 0.2148, 0.6971], ["O", 0.64, 0.3209, 0.9594], ["O", 0.486, 0.992, 0.9594], ["Hf", 0.3286, 0.1538, 0.8824], ["O", 0.4679, 0.1383, 0.9055], ["O", 0.6959, 0.1392, 0.8547], ["Ga", 0.6788, 0.1511, 0.6677], ["O", 0.7437, 0.2524, 0.7983], ["O", 0.6609, 0.4313, 0.8078], ["O", 0.1316, 0.806, 0.9624], ["O", 0.4776, 0.3116, 0.8545], ["O", 0.8131, 0.4563, 0.8562], ["O", 0.2575, 0.9447, 0.8651], ["Ga", 0.1703, 0.3148, 0.8452], ["O", 0.1491, 0.0119, 0.9086], ["Ga", 0.0054, 0.6268, 0.7317], ["Ga", 0.1204, 0.7787, 0.8809], ["O", 0.3261, 0.1487, 0.9609], ["O", 0.9938, 0.1375, 0.9155], ["O", 0.9058, 0.3618, 0.904], ["O", 0.4727, 0.0852, 0.8227], ["Hf", 0.4849, 0.8227, 0.9354], ["O", 0.9773, 0.5882, 0.7951], ["O", 0.8443, 0.0687, 0.8048], ["O", 0.3648, 0.6485, 0.9612], ["Ga", 0.494, 0.3148, 0.6615], ["O", 0.5182, 0.4975, 0.9595], ["O", 0.2936, 0.7622, 0.915], ["O", 0.1305, 0.2492, 0.8064], ["O", 0.0053, 0.3226, 0.8493], ["O", 0.017, 0.5355, 0.6496], ["O", 0.7346, 0.8407, 0.7411], ["Ga", 0.9153, 0.874, 0.7357], ["O", 0.1454, 0.1523, 0.8622], ["O", 0.4927, 0.5635, 0.75], ["O", 0.3196, 0.2922, 0.9126], ["O", 0.6831, 0.438, 0.7527], ["O", 0.6387, 0.2905, 0.6478], ["O", 0.8575, 0.1612, 0.9588], ["Ga", 0.2846, 0.8145, 0.7157], ["Ga", 0.0318, 0.7834, 0.794], ["Ga", 0.6546, 0.6541, 0.6629], ["O", 0.6873, 0.5104, 0.9063], ["Ga", 0.5933, 0.7411, 0.7693], ["O", 0.6863, 0.0026, 0.6889], ["Ga", 0.8101, 0.4316, 0.7809], ["Ga", 0.865, 0.2764, 0.7234], ["Hf", 0.1745, 0.0209, 0.6791], ["Ga", 0.8569, 0.1496, 0.8407], ["Ga", 0.0105, 0.0678, 0.7937]]}, "structure_after_r2scan": {"lattice_angstrom": [[9.567, 5.524, 0.0], [-9.567, 5.524, 0.0], [0.0, 0.0, 46.103]], "sites_fractional": [["Ga", 0.0004, 0.5027, 0.6095], ["Ga", 0.1607, 0.8345, 0.6102], ["Ga", 0.9993, 0.0075, 0.6095], ["Ga", 0.1671, 0.3424, 0.609], ["Ga", 0.3365, 0.6762, 0.6095], ["Ga", 0.329, 0.1659, 0.6083], ["Ga", 0.4996, 0.4999, 0.6066], ["Ga", 0.6641, 0.835, 0.6072], ["Ga", 0.501, 0.0032, 0.6088], ["Ga", 0.6652, 0.3317, 0.6083], ["Ga", 0.8329, 0.6701, 0.6078], ["Ga", 0.8355, 0.1719, 0.6084], ["N", 0.1665, 0.6712, 0.5954], ["N", 0.3306, 0.9989, 0.5958], ["N", 0.1674, 0.1744, 0.5948], ["N", 0.3352, 0.5072, 0.5953], ["N", 0.4998, 0.8377, 0.594], ["N", 0.4981, 0.3313, 0.5942], ["N", 0.6664, 0.6683, 0.594], ["N", 0.8316, 0.0028, 0.595], ["N", 0.6676, 0.1681, 0.5943], ["N", 0.8324, 0.5011, 0.5955], ["N", 0.9978, 0.8391, 0.5948], ["N", 0.9999, 0.3384, 0.5941], ["Ga", 0.1668, 0.6676, 0.553], ["Ga", 0.3327, 0.9992, 0.5529], ["Ga", 0.1668, 0.1679, 0.5526], ["Ga", 0.333, 0.501, 0.5526], ["Ga", 0.4995, 0.8337, 0.5521], ["Ga", 0.4997, 0.3325, 0.5521], ["Ga", 0.6671, 0.6671, 0.5519], ["Ga", 0.8335, 0.0006, 0.5526], ["Ga", 0.6669, 0.1666, 0.5523], ["Ga", 0.8335, 0.4999, 0.5527], ["Ga", 0.0001, 0.8346, 0.5526], ["Ga", 1.0, 0.3342, 0.5523], ["N", 0.0, 0.5, 0.5384], ["N", 0.1667, 0.8333, 0.5384], ["N", 0.0, 0.0, 0.5384], ["N", 0.1667, 0.3333, 0.5384], ["N", 0.3333, 0.6667, 0.5384], ["N", 0.3333, 0.1667, 0.5384], ["N", 0.5, 0.5, 0.5384], ["N", 0.6667, 0.8333, 0.5384], ["N", 0.5, 0.0, 0.5384], ["N", 0.6667, 0.3333, 0.5384], ["N", 0.8333, 0.6667, 0.5384], ["N", 0.8333, 0.1667, 0.5384], ["Ga", 0.0, 0.5, 0.4959], ["Ga", 0.1667, 0.8333, 0.4959], ["Ga", 0.0, 0.0, 0.4959], ["Ga", 0.1667, 0.3333, 0.4959], ["Ga", 0.3333, 0.6667, 0.4959], ["Ga", 0.3333, 0.1667, 0.4959], ["Ga", 0.5, 0.5, 0.4959], ["Ga", 0.6667, 0.8333, 0.4959], ["Ga", 0.5, 0.0, 0.4959], ["Ga", 0.6667, 0.3333, 0.4959], ["Ga", 0.8333, 0.6667, 0.4959], ["Ga", 0.8333, 0.1667, 0.4959], ["N", 0.1667, 0.6667, 0.482], ["N", 0.3333, 1.0, 0.482], ["N", 0.1667, 0.1667, 0.482], ["N", 0.3333, 0.5, 0.482], ["N", 0.5, 0.8333, 0.482], ["N", 0.5, 0.3333, 0.482], ["N", 0.6667, 0.6667, 0.482], ["N", 0.8333, 1.0, 0.482], ["N", 0.6667, 0.1667, 0.482], ["N", 0.8333, 0.5, 0.482], ["N", 0.0, 0.8333, 0.482], ["N", 1.0, 0.3333, 0.482], ["Ga", 0.1667, 0.6667, 0.4396], ["Ga", 0.3333, 1.0, 0.4396], ["Ga", 0.1667, 0.1667, 0.4396], ["Ga", 0.3333, 0.5, 0.4396], ["Ga", 0.5, 0.8333, 0.4396], ["Ga", 0.5, 0.3333, 0.4396], ["Ga", 0.6667, 0.6667, 0.4396], ["Ga", 0.8333, 1.0, 0.4396], ["Ga", 0.6667, 0.1667, 0.4396], ["Ga", 0.8333, 0.5, 0.4396], ["Ga", 0.0, 0.8333, 0.4396], ["Ga", 1.0, 0.3333, 0.4396], ["N", 0.0, 0.5, 0.4257], ["N", 0.1667, 0.8333, 0.4257], ["N", 0.0, 0.0, 0.4257], ["N", 0.1667, 0.3333, 0.4257], ["N", 0.3333, 0.6667, 0.4257], ["N", 0.3333, 0.1667, 0.4257], ["N", 0.5, 0.5, 0.4257], ["N", 0.6667, 0.8333, 0.4257], ["N", 0.5, 0.0, 0.4257], ["N", 0.6667, 0.3333, 0.4257], ["N", 0.8333, 0.6667, 0.4257], ["N", 0.8333, 0.1667, 0.4257], ["Ga", 0.0, 0.5, 0.3832], ["Ga", 0.1667, 0.8333, 0.3832], ["Ga", 0.0, 0.0, 0.3832], ["Ga", 0.1667, 0.3333, 0.3832], ["Ga", 0.3333, 0.6667, 0.3832], ["Ga", 0.3333, 0.1667, 0.3832], ["Ga", 0.5, 0.5, 0.3832], ["Ga", 0.6667, 0.8333, 0.3832], ["Ga", 0.5, 0.0, 0.3832], ["Ga", 0.6667, 0.3333, 0.3832], ["Ga", 0.8333, 0.6667, 0.3832], ["Ga", 0.8333, 0.1667, 0.3832], ["N", 0.1667, 0.6667, 0.3694], ["N", 0.3333, 1.0, 0.3694], ["N", 0.1667, 0.1667, 0.3694], ["N", 0.3333, 0.5, 0.3694], ["N", 0.5, 0.8333, 0.3694], ["N", 0.5, 0.3333, 0.3694], ["N", 0.6667, 0.6667, 0.3694], ["N", 0.8333, 1.0, 0.3694], ["N", 0.6667, 0.1667, 0.3694], ["N", 0.8333, 0.5, 0.3694], ["N", 0.0, 0.8333, 0.3694], ["N", 1.0, 0.3333, 0.3694], ["H", 0.3333, 1.0, 0.3472], ["H", 0.1667, 0.1667, 0.3472], ["H", 0.3333, 0.5, 0.3472], ["H", 0.5, 0.8333, 0.3472], ["H", 0.6667, 0.6667, 0.3472], ["H", 0.6667, 0.1667, 0.3472], ["H", 0.8333, 0.5, 0.3472], ["H", 0.0, 0.8333, 0.3472], ["H", 1.0, 0.3333, 0.3472], ["Ga", 0.0056, 0.4991, 0.999], ["Ga", 0.1653, 0.831, 0.0011], ["Ga", 0.0022, 0.997, 0.0012], ["Ga", 0.1686, 0.3291, 0.9995], ["Ga", 0.3368, 0.6606, 0.0005], ["Ga", 0.3322, 0.1635, 0.0006], ["Ga", 0.5023, 0.4975, 0.0], ["Ga", 0.6678, 0.8331, 0.9994], ["Ga", 0.4978, 0.9953, 0.9998], ["Ga", 0.6652, 0.328, 0.9998], ["Ga", 0.8347, 0.6651, 0.0015], ["Ga", 0.8348, 0.1622, 0.9986], ["N", 0.1706, 0.6646, 0.0137], ["N", 0.3332, 0.9973, 0.0142], ["N", 0.1673, 0.1646, 0.0144], ["N", 0.3344, 0.4937, 0.0141], ["N", 0.5004, 0.8314, 0.0139], ["N", 0.5005, 0.3305, 0.0142], ["N", 0.6666, 0.666, 0.0138], ["N", 0.835, 0.9978, 0.0138], ["N", 0.6674, 0.1625, 0.0128], ["N", 0.8352, 0.4953, 0.0129], ["N", 0.9992, 0.8303, 0.0153], ["N", 0.0017, 0.3306, 0.0129], ["Ga", 0.1672, 0.6663, 0.0561], ["Ga", 0.3335, 0.9997, 0.0564], ["Ga", 0.1669, 0.1668, 0.0565], ["Ga", 0.3334, 0.4989, 0.0563], ["Ga", 0.5001, 0.8334, 0.0562], ["Ga", 0.5, 0.3332, 0.0563], ["Ga", 0.6664, 0.667, 0.0562], ["Ga", 0.8334, 0.9998, 0.0561], ["Ga", 0.667, 0.166, 0.0557], ["Ga", 0.8338, 0.4991, 0.0559], ["Ga", 0.9999, 0.8332, 0.0569], ["Ga", 0.0003, 0.3329, 0.0557], ["N", 0.0, 0.5, 0.0702], ["N", 0.1667, 0.8333, 0.0702], ["N", 0.0, 0.0, 0.0702], ["N", 0.1667, 0.3333, 0.0702], ["N", 0.3333, 0.6667, 0.0702], ["N", 0.3333, 0.1667, 0.0702], ["N", 0.5, 0.5, 0.0702], ["N", 0.6667, 0.8333, 0.0702], ["N", 0.5, 0.0, 0.0702], ["N", 0.6667, 0.3333, 0.0702], ["N", 0.8333, 0.6667, 0.0702], ["N", 0.8333, 0.1667, 0.0702], ["Ga", 0.0, 0.5, 0.1127], ["Ga", 0.1667, 0.8333, 0.1127], ["Ga", 0.0, 0.0, 0.1127], ["Ga", 0.1667, 0.3333, 0.1127], ["Ga", 0.3333, 0.6667, 0.1127], ["Ga", 0.3333, 0.1667, 0.1127], ["Ga", 0.5, 0.5, 0.1127], ["Ga", 0.6667, 0.8333, 0.1127], ["Ga", 0.5, 0.0, 0.1127], ["Ga", 0.6667, 0.3333, 0.1127], ["Ga", 0.8333, 0.6667, 0.1127], ["Ga", 0.8333, 0.1667, 0.1127], ["N", 0.1667, 0.6667, 0.1266], ["N", 0.3333, 1.0, 0.1266], ["N", 0.1667, 0.1667, 0.1266], ["N", 0.3333, 0.5, 0.1266], ["N", 0.5, 0.8333, 0.1266], ["N", 0.5, 0.3333, 0.1266], ["N", 0.6667, 0.6667, 0.1266], ["N", 0.8333, 1.0, 0.1266], ["N", 0.6667, 0.1667, 0.1266], ["N", 0.8333, 0.5, 0.1266], ["N", 0.0, 0.8333, 0.1266], ["N", 1.0, 0.3333, 0.1266], ["Ga", 0.1667, 0.6667, 0.169], ["Ga", 0.3333, 1.0, 0.169], ["Ga", 0.1667, 0.1667, 0.169], ["Ga", 0.3333, 0.5, 0.169], ["Ga", 0.5, 0.8333, 0.169], ["Ga", 0.5, 0.3333, 0.169], ["Ga", 0.6667, 0.6667, 0.169], ["Ga", 0.8333, 1.0, 0.169], ["Ga", 0.6667, 0.1667, 0.169], ["Ga", 0.8333, 0.5, 0.169], ["Ga", 0.0, 0.8333, 0.169], ["Ga", 1.0, 0.3333, 0.169], ["N", 0.0, 0.5, 0.1829], ["N", 0.1667, 0.8333, 0.1829], ["N", 0.0, 0.0, 0.1829], ["N", 0.1667, 0.3333, 0.1829], ["N", 0.3333, 0.6667, 0.1829], ["N", 0.3333, 0.1667, 0.1829], ["N", 0.5, 0.5, 0.1829], ["N", 0.6667, 0.8333, 0.1829], ["N", 0.5, 0.0, 0.1829], ["N", 0.6667, 0.3333, 0.1829], ["N", 0.8333, 0.6667, 0.1829], ["N", 0.8333, 0.1667, 0.1829], ["Ga", 0.0, 0.5, 0.2253], ["Ga", 0.1667, 0.8333, 0.2253], ["Ga", 0.0, 0.0, 0.2253], ["Ga", 0.1667, 0.3333, 0.2253], ["Ga", 0.3333, 0.6667, 0.2253], ["Ga", 0.3333, 0.1667, 0.2253], ["Ga", 0.5, 0.5, 0.2253], ["Ga", 0.6667, 0.8333, 0.2253], ["Ga", 0.5, 0.0, 0.2253], ["Ga", 0.6667, 0.3333, 0.2253], ["Ga", 0.8333, 0.6667, 0.2253], ["Ga", 0.8333, 0.1667, 0.2253], ["N", 0.1667, 0.6667, 0.2392], ["N", 0.3333, 1.0, 0.2392], ["N", 0.1667, 0.1667, 0.2392], ["N", 0.3333, 0.5, 0.2392], ["N", 0.5, 0.8333, 0.2392], ["N", 0.5, 0.3333, 0.2392], ["N", 0.6667, 0.6667, 0.2392], ["N", 0.8333, 1.0, 0.2392], ["N", 0.6667, 0.1667, 0.2392], ["N", 0.8333, 0.5, 0.2392], ["N", 0.0, 0.8333, 0.2392], ["N", 1.0, 0.3333, 0.2392], ["H", 0.3333, 1.0, 0.2613], ["H", 0.1667, 0.1667, 0.2613], ["H", 0.3333, 0.5, 0.2613], ["H", 0.5, 0.8333, 0.2613], ["H", 0.6667, 0.6667, 0.2613], ["H", 0.6667, 0.1667, 0.2613], ["H", 0.8333, 0.5, 0.2613], ["H", 0.0, 0.8333, 0.2613], ["H", 1.0, 0.3333, 0.2613], ["O", 0.9589, 0.7564, 0.7549], ["Hf", 0.5028, 0.5094, 0.8371], ["O", 0.9845, 0.2516, 0.7055], ["O", 0.1878, 0.468, 0.9106], ["O", 0.183, 0.7169, 0.7497], ["Ga", 0.1311, 0.6714, 0.9389], ["O", 0.8595, 0.8657, 0.9166], ["Ga", 0.814, 0.9949, 0.9352], ["O", 0.5906, 0.6551, 0.6974], ["O", 0.814, 0.9954, 0.8627], ["Ga", 0.1718, 0.6494, 0.7873], ["O", 0.6567, 0.6384, 0.8591], ["O", 0.0409, 0.5001, 0.9589], ["O", 0.6338, 0.798, 0.6465], ["Ga", 0.0209, 0.2048, 0.6666], ["Ga", 0.6915, 0.4252, 0.7132], ["Ga", 0.7047, 0.0869, 0.7829], ["O", 0.0178, 0.9928, 0.9612], ["O", 0.0144, 0.0591, 0.752], ["Ga", 0.2965, 0.6292, 0.8831], ["O", 0.4538, 0.6555, 0.9071], ["O", 0.4085, 0.3939, 0.7986], ["Hf", 0.6238, 0.2768, 0.8354], ["Hf", 0.0049, 0.324, 0.9311], ["O", 0.9511, 0.7854, 0.8679], ["O", 0.8579, 0.582, 0.7028], ["Ga", 0.641, 0.9443, 0.7268], ["Hf", 0.4187, 0.4974, 0.7135], ["Ga", 0.6257, 0.9658, 0.8715], ["O", 0.5217, 0.4867, 0.6463], ["Ga", 0.1833, 0.5511, 0.6684], ["O", 0.1834, 0.3199, 0.9586], ["Hf", 0.9734, 0.9772, 0.8809], ["O", 0.2717, 0.5204, 0.6982], ["Ga", 0.2632, 0.4032, 0.7816], ["O", 0.1304, 0.624, 0.8677], ["O", 0.1207, 0.67, 0.6964], ["O", 0.8515, 0.1951, 0.6485], ["O", 0.32, 0.4897, 0.8545], ["O", 0.8235, 0.6656, 0.6485], ["O", 0.7508, 0.123, 0.7449], ["O", 0.3308, 0.1634, 0.6488], ["O", 0.2792, 0.9717, 0.7046], ["O", 0.15, 0.3731, 0.6482], ["O", 0.3419, 0.7011, 0.6498], ["O", 0.6182, 0.6582, 0.8015], ["Ga", 0.9595, 0.4502, 0.8694], ["Ga", 0.4827, 0.1533, 0.9433], ["Ga", 0.3509, 0.9161, 0.8358], ["O", 0.2125, 0.8114, 0.8082], ["Hf", 0.3589, 0.4765, 0.9312], ["O", 0.4524, 0.8265, 0.7098], ["Ga", 0.6795, 0.5002, 0.9439], ["O", 0.0186, 0.0505, 0.6483], ["Ga", 0.1043, 0.208, 0.7264], ["O", 0.6627, 0.8606, 0.96], ["O", 0.0139, 0.7021, 0.9145], ["O", 0.4457, 0.8387, 0.858], ["O", 0.9823, 0.8844, 0.6992], ["O", 0.9189, 0.4403, 0.7473], ["O", 0.8283, 0.6591, 0.9614], ["O", 0.7197, 0.279, 0.7009], ["Ga", 0.5751, 0.4945, 0.778], ["Ga", 0.7856, 0.6054, 0.8754], ["O", 0.2508, 0.5493, 0.795], ["O", 0.5108, 0.3719, 0.7003], ["Ga", 0.9793, 0.6669, 0.6692], ["O", 0.0089, 0.9253, 0.8087], ["O", 0.5291, 0.0031, 0.6485], ["O", 0.6486, 0.9618, 0.9108], ["O", 0.2553, 0.348, 0.7443], ["Ga", 0.9735, 0.8175, 0.9403], ["O", 0.1182, 0.8384, 0.6495], ["Ga", 0.1691, 0.1453, 0.9383], ["O", 0.5647, 0.9047, 0.7724], ["Ga", 0.5197, 0.8491, 0.6695], ["O", 0.1703, 0.187, 0.6922], ["O", 0.6383, 0.321, 0.9594], ["O", 0.4826, 0.9923, 0.959], ["Hf", 0.3262, 0.1569, 0.8813], ["O", 0.4647, 0.1418, 0.9049], ["O", 0.6938, 0.1451, 0.8546], ["Ga", 0.6854, 0.1577, 0.6678], ["O", 0.7371, 0.2572, 0.7985], ["O", 0.663, 0.44, 0.8082], ["O", 0.1283, 0.8072, 0.9623], ["O", 0.4748, 0.3212, 0.8548], ["O", 0.8085, 0.4611, 0.8566], ["O", 0.2509, 0.9462, 0.8652], ["Ga", 0.1646, 0.318, 0.8437], ["O", 0.1463, 0.0168, 0.9082], ["Ga", 0.0008, 0.6292, 0.7318], ["Ga", 0.1123, 0.7804, 0.8802], ["O", 0.3262, 0.1517, 0.9606], ["O", 0.9883, 0.1392, 0.9148], ["O", 0.9019, 0.3631, 0.904], ["O", 0.4649, 0.0951, 0.825], ["Hf", 0.4827, 0.8228, 0.9352], ["O", 0.9761, 0.5942, 0.7958], ["O", 0.8428, 0.0754, 0.8041], ["O", 0.3652, 0.6486, 0.9613], ["Ga", 0.4909, 0.3157, 0.6618], ["O", 0.5161, 0.4969, 0.9595], ["O", 0.2893, 0.7599, 0.9153], ["O", 0.1284, 0.2534, 0.8047], ["O", 0.0009, 0.3262, 0.8487], ["O", 0.0187, 0.536, 0.6494], ["O", 0.7353, 0.8507, 0.7427], ["Ga", 0.9114, 0.8735, 0.7347], ["O", 0.1416, 0.1565, 0.8613], ["O", 0.4925, 0.5817, 0.7527], ["O", 0.3169, 0.2946, 0.9121], ["O", 0.6796, 0.4486, 0.753], ["O", 0.6376, 0.2937, 0.6482], ["O", 0.8554, 0.162, 0.9588], ["Ga", 0.2818, 0.816, 0.7159], ["Ga", 0.0308, 0.7884, 0.7939], ["Ga", 0.6638, 0.6612, 0.6628], ["O", 0.6844, 0.5081, 0.9064], ["Ga", 0.599, 0.7567, 0.7721], ["O", 0.6856, 0.0056, 0.6892], ["Ga", 0.8075, 0.4392, 0.7814], ["Ga", 0.8569, 0.2825, 0.7241], ["Hf", 0.1598, 0.0055, 0.6779], ["Ga", 0.853, 0.1529, 0.8402], ["Ga", 0.0065, 0.0711, 0.7923]]}, "definitions": "The barrier for holes is the channel's valence edge less the insulator's, and that for electrons is the insulator's conduction edge less the channel's. By our own rule, the glass's valence edge passes over one filled level for every 20 anions, which in oxides usually puts it 0.2 to 0.7 eV under the highest, and with nitrogen can put it further. Its conduction edge passes over up to as many empty levels that are spread over fewer than ten atoms.", "run_times": ["r²SCAN and HSE06 on the channel's crystal (4 atoms): 11 s on 16 vCPUs (Intel Xeon).", "melt, quench and vibrations of the glass with PET-MAD, 6 runs (117 atoms): 2,492 to 3,789 s each on 4 vCPUs (AMD EPYC).", "r²SCAN relaxation of the glass in the DFT code, 6 runs (117 atoms): 137 to 521 s each on 16 vCPUs (AMD EPYC, Intel Xeon).", "levels of the glass in the DFT code, once with HSE06 and twice with dielectric-dependent PBE0, 6 runs (117 atoms): 489 to 868 s each on 16 vCPUs (AMD EPYC).", "melt and quench of the insulator on the channel with PET-MAD, 10 runs (294 atoms): 1,114 to 2,622 s each on 16 vCPUs (AMD EPYC).", "r²SCAN relaxation of the stack in the DFT code, 10 runs (384 atoms): 369 to 1,720 s each on 16 vCPUs (AMD EPYC, Intel Xeon)."]}